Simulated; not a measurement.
{"formula": "Ca3Cr2Si3O12", "space_group": "Ia-3d", "property": "band gap and magnetic moments under pressure", "method": {"name": "r²SCAN+U (U = 1 eV on Cr), from cells of slightly less and more volume with the shape and atoms relaxed, at 0 K", "program": "dft", "known_error": "In our tests of r²SCAN on nine mostly stiff crystals without moments, the gap's dE/d ln V was on average 1.0 eV from the measured one and its dE/dP 7 meV per GPa, though a soft crystal's error per GPa can be many times that, and those tests say nothing of a magnet's slopes."}, "notes": ["The remaining notes are on the crystal's structure and ground state.", "In our tests on oxides, the gap in r²SCAN with a U missed measured ones by 0.5 eV on average, and was about as often too wide as too narrow.", "r²SCAN+U can choose the wrong magnetic order, or give one to a crystal that really has none."], "structure": {"cell": {"a": 12.008}, "sites": [["Ca", "24c", 0.125, 0, 0.25], ["Cr", "16a", 0, 0, 0], ["Si", "24d", 0.375, 0, 0.25], ["O", "96h", 0.0392, 0.0479, 0.6545]], "relaxed_in": "r²SCAN+U (U = 1 eV on Cr)", "starting_structure": "a measured one from the Crystallography Open Database"}, "values": {"gap_slope_with_pressure_meV_per_GPa": 19.7, "gap_slope_with_log_volume_eV": -3.17, "least_direct_gap_slope_with_log_volume_eV": -3.24, "log_moment_slope_with_log_volume": 0.11, "hydrostatic_bulk_modulus_GPa": 161}, "measured": ["The measured bulk modulus is 164.2 GPa, with its pressure derivative fixed at 4, at 300 K, by x-ray diffraction under pressure, on a polycrystal (Gréaux and Yamada, Comptes Rendus Géoscience, 2019).", "A bulk modulus that is fitted to volumes under pressure depends on how fast the fit lets it rise with pressure, and can be off by several per cent. At room temperature it also tends to lie below its value at 0 K.", "Measured: bulk modulus 162 GPa (300 K, Brillouin scattering).", "Measured: bulk modulus 162 GPa (uvarovite, garnet, single crystal, 298 K, adiabatic).", "Measured: bulk modulus 165.2 GPa (uvarovite)."], "ground_state": {"method": "r²SCAN+U", "program": "dft", "energy_above_hull_meV_per_atom": 0, "band_gap_eV": 3.76, "magnetic_order": "antiferromagnetic"}, "notes_on_the_results": {"notes": ["With 2% less and more volume (steps of 0.02 in ln V), and the shape and atoms relaxed, in the same magnetic order, the pressure changes by +3.37 and −3.08 GPa, which is a bulk modulus of 161 GPa.", "The r²SCAN+U gap changes by +61 meV when squeezed and by −65 meV when stretched, so dE/d ln V is −3.17 eV and dE/dP is 19.7 meV per GPa.", "The least direct gap changes by +64 meV when squeezed and by −65 meV when stretched, so its dE/d ln V is −3.24 eV and its dE/dP is 20.1 meV per GPa.", "The integral of the spin density's size, which is 0.32 μB per atom, changes by −0.22% when squeezed and by +0.23% when stretched, so d ln m/d ln V is 0.11."]}, "run_times": {"this_property": ["r²SCAN+U relaxation in a fixed cell, 3 runs (80 atoms, 4×4×4 k-mesh, spin-polarised): from 63 s (2 steps) to 1.7 min (4 steps) on 16 vCPUs (AMD EPYC), summing to 4.3 min.", "r²SCAN+U single point with band energies, 4 runs (80 atoms, 4×4×4 k-mesh, bands at 18 k-points, spin-polarised): 78 to 86 s each on 16 vCPUs (AMD EPYC), summing to 5.5 min.", "Together these used 2.6 vCPU-hours."]}}